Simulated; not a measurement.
{"formula": "HfIrAuZn", "space_group": "I-4m2", "property": "Mössbauer parameters", "of": {"nucleus": "193Ir"}, "method": {"name": "r²SCAN", "program": "dft", "known_error": "These runs use's own PAW data, which differ from the ground state's."}, "notes": ["Spin–orbit coupling is left out, which can move the gradients at and beside Hf, Ir and Au. In our tests it moved some heavy elements' by next to nothing, and Bi's in Bi₂Se₃ by over half."], "structure": {"cell": {"a": 4.069, "c": 7.802}, "sites": [["Hf", "2a", 0, 0, 0], ["Ir", "2c", 0, 0.5, 0.25], ["Au", "2d", 0, 0.5, 0.75], ["Zn", "2b", 0, 0, 0.5]], "relaxed_in": "r²SCAN", "starting_structure": "a calculated one from the Alexandria database"}, "values": {"sites": {"Ir": {"isomer_shift_mm_per_s": -0.08, "quadrupole_splitting_mm_per_s": -2.62, "Vzz_1e21_V_per_m2": -17.0, "asymmetry": 0, "Vzz_axis": "along c"}}}, "ground_state": {"method": "r²SCAN", "program": "dft", "energy_above_hull_meV_per_atom": 100, "magnetic_order": "none"}, "notes_on_the_results": {"notes": ["The parameters are for atoms at rest. Velocities are for the γ ray of 73 keV. The splitting has the sign of eQVzz, for the ground level's tabulated quadrupole moment Q of +751 mb (Stone, IAEA, INDC(NDS)-0833, 2021).", "By Löwdin's projections in the DFT code, Ir's d orbitals hold 8.20 electrons, and dxy + dx²−y² − (dxz + dyz)/2 − dz² is −0.03, with z along the axis of Vzz. These counts move charge from anions to cations, so they compare only between sites with like neighbours, and to about 0.03 electron. A positive imbalance makes Vzz more positive, but uneven p orbitals, which aren't counted, often outweigh it.", "The isomer shift is against Ir metal, from the density at the nucleus by a straight line that is fitted to the measured shifts of 7 sites. So few sites make the known error itself unsure, and five of them are complex ions, which we calculated in salts of our own choice."]}, "run_times": {"this_property": ["r²SCAN single point with electric field gradients (4 atoms, 16,000 k-points): 3.2 min on 4 vCPUs (Intel Xeon).", "r²SCAN single point with electric field gradients on a coarser k-mesh as a check (4 atoms, 6,400 k-points): 42 s on 4 vCPUs (Intel Xeon).", "r²SCAN single point (4 atoms, 3,456 k-points): 41 s on 4 vCPUs (Intel Xeon).", "Together these used 18 vCPU-minutes."]}}